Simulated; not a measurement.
{"formula": "K2NaCdCl5", "space_group": "Cmc2_1", "property": "spin–orbit splittings at the band edges", "method": {"name": "r²SCAN with spin–orbit coupling", "program": "dft", "known_error": "In our tests on 11 semiconductors with no atom heavier than tellurium, r²SCAN's split-off energies were typically 5% under the measured ones (in Carrier and Wei, arXiv:cond-mat/0403409), while its gaps are usually too narrow, and its spin splittings have had only one test against measurement (Sakano et al., arXiv:1205.3005)."}, "notes": ["The bands, and so the gap, were made self-consistent with spin–orbit coupling, with no atom moved.", "Coordinates of k are in the reciprocal axes of the conventional cell.", "The remaining notes are on the crystal's structure and ground state.", "The gap of a halide in r²SCAN+rVV10 is typically 25 to 35% too narrow, by our tests."], "values": {"r²SCAN_gap_without_the_coupling_eV": 4.29, "r²SCAN_gap_with_the_coupling_eV": 4.28, "valence_top_at": "near k = (0.06, 1, 0)", "conduction_bottom_at": "Γ", "valence_spin_splitting_meV": 44, "valence_spin_splitting_coefficient_α_eV_Å": 0.23, "conduction_spin_splitting_meV": 0, "conduction_spin_splitting_coefficient_α_eV_Å": "under 0.05"}, "structure": {"cell": {"a": 4.064, "b": 17.226, "c": 13.645}, "sites": [["K", "4a", 0, 0.0913, 0], ["K", "4a", 0, 0.1378, 0.3717], ["Na", "4a", 0, 0.4628, 0.214], ["Cd", "4a", 0, 0.2207, 0.6445], ["Cl", "4a", 0, 0.074, 0.6033], ["Cl", "4a", 0, 0.267, 0.0119], ["Cl", "4a", 0, 0.3025, 0.2703], ["Cl", "4a", 0, 0.3689, 0.674], ["Cl", "4a", 0, 0.4945, 0.8937]], "relaxed_in": "r²SCAN+rVV10", "starting_structure": "a calculated one from the Alexandria database"}, "ground_state": {"method": "r²SCAN+rVV10", "program": "dft", "energy_above_hull_meV_per_atom": 44, "magnetic_order": "none"}, "notes_on_the_results": {"notes": ["Without the coupling, neither edge is a threefold level that lies clear of the other bands, so no split-off energy is given.", "Spins at the valence edge: the next level's spin isn't opposed to the edge's. The edge and the nearest level with an opposed spin lie 44 meV apart. The edge lies 0.086 Å⁻¹ from the zone-boundary point k = (0, 1, 0), where time reversal makes them meet, and 9.6 meV higher than the band there. Near that point they part by 2αk, with a linear coefficient α of 0.23 eV Å along [1 0 0] and next to nothing across it. The spins keep mostly to one axis, along [0 1 0]. Their component along it makes up 100% of their squared length, with each direction of k weighted by its splitting squared. Rashba's pattern makes up 46% of the spins' squared length, with the same weights.", "Spins at the conduction edge: the band's two branches lie within 1 meV of each other. Near Γ they have no splitting that is linear in k, or one with a coefficient under 0.05 eV Å."]}, "run_times": {"this_property": ["r²SCAN single point, 2 runs (18 atoms): 29 s (24 k-points) and 44 s (96 k-points) on 4 vCPUs (Intel Xeon).", "r²SCAN single point with band energies (18 atoms, 24 k-points, bands at 52 k-points): 37 s on 16 vCPUs (Intel Xeon).", "r²SCAN single point with band energies (18 atoms, 24 k-points, bands at 5 k-points): 48 s on 4 vCPUs (Intel Xeon).", "r²SCAN+SOC single point with band energies (18 atoms, 24 k-points, with a search for the band edges over many further k-points): 3.2 min on 16 vCPUs (Intel Xeon).", "Together these used 69 vCPU-minutes."]}}